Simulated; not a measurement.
{"formula": "SiBPN4", "space_group": "R3", "property": "band gap", "method": {"name": "HSE06, without phonons or spin–orbit coupling, but for the values that name the coupling", "program": "dft"}, "notes": ["HSE06's band edges were sought on its k-mesh, at points where the ground state's bands lie at or near their edges, and where its own levels pointed to a narrower gap. So a place that symmetry doesn't fix is usually taken from those bands, and is only rough.", "Coordinates of k are in the reciprocal axes of the conventional cell."], "structure": {"cell": {"a": 4.579, "c": 13.552}, "sites": [["Si", "3a", 0, 0, 0], ["B", "3a", 0, 0, 0.3869], ["P", "3a", 0, 0, 0.7675], ["N", "3a", 0, 0, 0.88], ["N", "9b", 0.0115, 0.3212, 0.3848]], "relaxed_in": "r²SCAN", "starting_structure": "a calculated one from the Alexandria database"}, "values": {"band_gap_eV": 5.64, "gap_type": "indirect", "valence_top_at": "near k = (0, 0.01, 0.68)", "conduction_bottom_at": "near k = (0.28, −0.01, 1.39)", "least_direct_gap_eV": 6.08, "least_direct_gap_at": "near k = (0.16, 0, 0.89)", "band_gap_with_spin_orbit_eV": 5.63}, "ground_state": {"method": "r²SCAN", "program": "dft", "energy_above_hull_meV_per_atom": 26, "band_gap_eV": 4.79, "magnetic_order": "none"}, "notes_on_the_results": {"notes": ["The gap with spin–orbit coupling is HSE06's, less the 0.01 eV that the coupling takes from the gap in r²SCAN on this structure."], "on_the_method": {"known_error": "In our tests on crystals other than halides to which it gave 4 to 6 eV, HSE06 missed 14 measured band gaps by 0.4 eV on average, nearly always too narrow, and 28 edges of absorption by as much, either way."}}, "run_times": {"this_property": ["HSE06 single point with band energies (7 atoms, 4×4×4 k-mesh, bands at 3 k-points): 10 s on 16 vCPUs (AMD EPYC).", "r²SCAN+SOC single point with band energies (7 atoms, 100 k-points, with a search for the band edges over many further k-points): 11 s on 16 vCPUs (AMD EPYC).", "Together these used 5.6 vCPU-minutes.", "Of these, the runs added for a study of the band edges with spin–orbit coupling (methods run: r²SCAN+SOC) used 2.9 vCPU-minutes.", "A calculation may also rest on runs that weren't added for it."]}}